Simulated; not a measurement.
{"formula": "ScNiRh4Ga2", "space_group": "P4/mmm", "property": "magnetic moments under pressure", "method": {"name": "r²SCAN, from cells of slightly less and more volume with the shape and atoms relaxed, at 0 K", "program": "dft", "known_error": "In our tests of r²SCAN on three strongly magnetic metals, the net moment's fall with pressure was within 12% of the measured one in two of them, but three times too small in YFe₂, and in 29 crystals whose d ln m/d ln V was 1 or more, another meta-GGA found no magnetic order in half, and typically differed by a factor of two in the rest."}, "notes": ["The remaining notes are on the crystal's structure and ground state.", "r²SCAN can give a metal moments that are too large, or that the real one lacks, and can choose the wrong order."], "structure": {"cell": {"a": 4.268, "c": 6.082}, "sites": [["Sc", "1a", 0, 0, 0], ["Ni", "1d", 0.5, 0.5, 0.5], ["Rh", "4i", 0, 0.5, 0.2639], ["Ga", "1b", 0, 0, 0.5], ["Ga", "1c", 0.5, 0.5, 0]], "relaxed_in": "r²SCAN", "starting_structure": "a calculated one from the Open Quantum Materials Database"}, "values": {"log_moment_slope_with_log_volume": 0.86, "hydrostatic_bulk_modulus_GPa": 199}, "ground_state": {"method": "r²SCAN", "program": "dft", "energy_above_hull_meV_per_atom": 0, "magnetic_order": "antiferromagnetic"}, "notes_on_the_results": {"notes": ["With 2% less and more volume (steps of 0.02 in ln V), and the shape and atoms relaxed, in the same magnetic order, the pressure changes by +4.17 and −3.79 GPa, which is a bulk modulus of 199 GPa. Each 1% of volume changes a by 0.33% and c by 0.34%.", "The integral of the spin density's size, which is 0.30 μB per atom, changes by −1.73% when squeezed and by +1.71% when stretched, so d ln m/d ln V is 0.86."]}, "run_times": {"this_property": ["r²SCAN relaxation in a fixed cell, 5 runs (16 atoms, 384 k-points, spin-polarised): from 16 s (1 step) to 89 s (3 steps) on 16 vCPUs, summing to 3.7 min."]}}